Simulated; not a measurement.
{"formula": "SrInMoF6", "space_group": "P-31c", "property": "electronic permittivity and Born charges", "method": {"name": "HSE06 perturbation theory, with the ions held, on the structure from r²SCAN+U (U = 2.7 eV on Mo), in its magnetic order", "program": "dft", "known_error": "In our tests of HSE06 on 15 magnetic insulators, beside four in which it gave no value or didn't finish, the electronic permittivity was typically 6% from the measured one, and no crystal's mean error was much over 10%, except in two compounds of Eu, whose values were 20 and 51% too high, but no tested crystal had a moment on a 4d or 5d metal."}, "notes": ["The indices and the reflectance, at normal incidence, hold well below the gap and above the vibrations, and the polarisability is by Clausius and Mossotti's relation. A single permittivity is a mean over directions, and the single index and the reflectance follow from the mean electronic permittivity. The principal indices are listed lowest first, and the birefringence is their spread.", "Tensors have x along a and y in the plane of a and b, and a Born tensor is that of the atom at its site's listed position, with a row for each direction of the field.", "The remaining notes are on the crystal's structure and ground state.", "The gap in r²SCAN+U may be too narrow, but a U on Mo or W can also open a gap in a crystal that is really a metal.", "r²SCAN+U can choose the wrong magnetic order, or give one to a crystal that really has none."], "caution": "Some of these results are doubtful; see the notes after them.", "structure": {"cell": {"a": 6.246, "c": 9.881}, "sites": [["Sr", "2c", "1/3", "2/3", 0.25], ["In", "2b", 0, 0, 0], ["Mo", "2d", "2/3", "1/3", 0.25], ["F", "12i", 0.0427, 0.3918, 0.6403]], "relaxed_in": "r²SCAN+U (U = 2.7 eV on Mo)", "starting_structure": "a calculated one from the Alexandria database"}, "values": {"electronic_permittivity": 2.55, "refractive_index": 1.6, "principal_refractive_indices": [1.579, 1.605, 1.605], "birefringence": 0.026, "reflectance_below_the_gap": 0.053, "electronic_polarisability_Å3_per_formula_unit": 13.6, "electronic_permittivity_tensor": [[2.58, 0, 0], [0, 2.58, 0], [0, 0, 2.49]], "born_charges_e": [{"site": "Sr", "mean": 2.52, "tensor": [[2.77, 0, 0], [0, 2.77, 0], [0, 0, 2.02]]}, {"site": "In", "mean": 1.75, "tensor": [[1.84, -0.1, 0], [0.1, 1.84, 0], [0, 0, 1.55]]}, {"site": "Mo", "mean": 3.27, "tensor": [[3.49, 0, 0], [0, 3.49, 0], [0, 0, 2.84]]}, {"site": "F", "mean": -1.26, "tensor": [[-1.12, -0.21, 0], [-0.22, -1.58, -0.66], [-0.02, -0.72, -1.07]]}]}, "ground_state": {"method": "r²SCAN+U", "program": "dft", "energy_above_hull_meV_per_atom": 120, "magnetic_order": "ferromagnetic", "kind_of_order_is_decided_in_this_method": false}, "notes_on_the_results": {"notes": ["The structure's stability wasn't tested in HSE06. In r²SCAN+U a vibration at Γ is imaginary, at 27i cm⁻¹.", "The remaining notes are on the crystal's structure and ground state.", "The lowest calculated mixture of competing phases rests on the fitted energy of Mo, with which that metal's compounds are usually off by 0.1 eV for each of its atoms, and seldom by over 0.3. Alloys and other metal-rich compounds of Mo are left out in r²SCAN+U, and one of them might lower the mixture.", "The magnetic order is undecided, since the lowest states are too close to rank with confidence.", "The gap depends on the order: in r²SCAN+U and on the same k-points, another state, with opposed spins and no net moment, has a gap that is 0.20 eV wider."]}, "run_times": {"this_property": ["HSE06 single point (18 atoms, 12 k-points, spin-polarised): 22 s on 16 vCPUs (Intel Xeon).", "HSE06 DFPT permittivity and Born charges with their ground state (18 atoms, 12 k-points, further k-points of its own for the field's response, spin-polarised): 2.7 min on 32 vCPUs (Intel Xeon).", "Together these used 93 vCPU-minutes."]}}